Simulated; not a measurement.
{"formula": "Ni2PtSe6", "space_group": "C2/m", "property": "orbital make-up of the electronic states", "method": {"name": "r²SCAN+rVV10, with Löwdin's projections of the states", "program": "our DFT code", "known_error": "In our tests on 61 crystals, our DFT code and VASP agreed within 0.05 eV on a centre and 1 point on a share nine times in ten, but another choice of orbitals often changes a share by 10 to 60% of itself, and typically moves a centre by 0.1 eV, or by 0.3 for an early metal's d and 0.7 for a metal's p."}, "notes": ["Our DFT code projects the states on free atoms' orbitals, made orthogonal by Löwdin's method, and our own script averages over energy, so counts and shares are approximate.", "A shell's centre is the mean energy of the middle 80% of its filled states, over all its element's atoms, and its marks are the means around their 10% and 90% points. Its count includes its share of the bonds, so a formally empty shell has one too.", "Energies are from the Fermi level, and states are counted down to −12 eV, or −17 for Se 4p. A shell may have gaps between its marks, so its centre is a mean and needn't be a level. Weight in a distant band can pull a mark far out, and the centre too.", "Densities of states are of both spins, and are converged to about 5%, except beside narrow peaks and in dips. Those at the Fermi level are averaged over about 0.1 eV, so beside a steep edge they take in its tail.", "The rest of the states lies in shells that aren't named, such as most elements' outer s, or in no orbital, as between the atoms. Most metals' empty p shells aren't projected on, so their neighbours' counts and shares take in part of that weight.", "These states are calculated without spin–orbit coupling, which would split Pt 5d and Se 4p."], "values": {"filled_shells": {"Ni 3d": {"electrons_per_atom": 8.6, "centre_eV": -2.88, "lower_mark_eV": -4.6, "upper_mark_eV": -1.7}, "Pt 5d": {"electrons_per_atom": 8.4, "centre_eV": -4.39, "lower_mark_eV": -6.3, "upper_mark_eV": -2.2}, "Se 4p": {"electrons_per_atom": 4.3, "centre_eV": -3.87, "lower_mark_eV": -6.5, "upper_mark_eV": -1.2}}, "states_at_the_fermi_level_per_eV_per_atom": 0.43, "mean_states_per_eV_per_atom_in_ranges_from_the_fermi_level": {"−1.5 to 0 eV": 0.39, "−0.3 to 0 eV": 0.26, "0 to 0.3 eV": 0.56, "0 to 1.5 eV": 0.6}, "shares_at_the_fermi_level_percent": {"Se 4p": 57, "Ni 3d": 31, "Pt 5d": 6, "the rest": 6}, "states_at_the_fermi_level_per_eV_per_atom_of_its_element": {"Ni 3d": 0.61, "Pt 5d": 0.22, "Se 4p": 0.37}}, "structure": {"cell": {"a": 11.901, "b": 3.619, "c": 7.982, "beta": 96.85}, "sites": [["Ni", "4i", 0.3296, 0, 0.6653], ["Pt", "2a", 0, 0, 0], ["Se", "4i", 0.1429, 0, 0.5212], ["Se", "4i", 0.1993, 0, 0.1444], ["Se", "4i", 0.477, 0, 0.2083]], "relaxed_in": "r²SCAN+rVV10", "starting_structure": "a calculated one from the Alexandria database"}, "ground_state": {"method": "r²SCAN+rVV10", "program": "our DFT code", "energy_above_hull_meV_per_atom": 15, "magnetic_order": "none"}, "notes_on_the_results": {"notes": ["Within 1.5 eV of the Fermi level the density of states, per eV and atom and averaged over about 0.1 eV, is highest (0.81) at +1.15 eV. It stays above half of that from −0.03 to +1.38 eV. Within 1.5 eV of the Fermi level it is lowest (0.17) at −0.30 eV."]}, "run_times": {"this_property": ["Our DFT code, r²SCAN+rVV10 single point with density of states (9 atoms, 500 k-points, 3,249-point k-mesh for the density of states): 55 s on 16 vCPUs (AMD EPYC)."]}}